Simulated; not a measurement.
{"formula": "LaCrN2", "space_group": "Cmce", "property": "plasma frequency and Fermi velocity", "method": {"name": "r²SCAN", "program": "The DFT code and BoltzTraP2 26.3.1", "known_error": "In our tests on 28 metals, its plasma frequencies missed the measured ones by 13% in the median and were mostly too high, most of all in the magnets Fe and FeSn, at 1.7 and 2.6 times the measured."}, "notes": ["BoltzTraP2 interpolated the bands from 3874 irreducible k-points. The sums over the Fermi surface are at 300 K, without spin–orbit coupling. The plasma frequency is Drude's, unscreened. All electrons are taken to have one mean free path λ, which isn't calculated. Correlations that make electrons heavier are left out.", "These are the figures of the magnetic order that is given, and can change much with that order.", "The remaining notes are on the crystal's structure and ground state.", "r²SCAN can give a metal moments that are too large, or that the real one lacks, and can choose the wrong order."], "values": {"plasma_frequency_eV": 2.14, "rms_fermi_velocity_1e5_m_per_s": 2.41, "resistivity_times_mean_free_path_1e-16_ohm_m2": 28.2, "lowest_plasma_frequency_eV": 1.87, "highest_plasma_frequency_eV": 2.43, "resistivity_times_mean_free_path_along_best_axis_1e-16_ohm_m2": 21.9, "resistivity_times_mean_free_path_along_worst_axis_1e-16_ohm_m2": 36.3}, "structure": {"cell": {"a": 5.362, "b": 11.613, "c": 7.203}, "sites": [["La", "8f", 0, 0.1727, 0.0812], ["Cr", "8f", 0, 0.0627, 0.6495], ["N", "8e", 0.25, 0.3415, 0.25], ["N", "8f", 0, 0.1026, 0.3984]], "relaxed_in": "r²SCAN", "starting_structure": "a calculated one from the Alexandria database"}, "ground_state": {"method": "r²SCAN", "program": "dft", "energy_above_hull_meV_per_atom": 99, "magnetic_order": "antiferromagnetic"}, "notes_on_the_results": {"notes": ["The plasma frequency is 2.43 eV along a, 2.07 along b and 1.87 along c, with a root mean square of 2.14. On their own k-mesh, these sums have 0.42 states per eV and atom at the Fermi level.", "The resistivity times λ is 21.9 × 10⁻¹⁶ Ω m² along a, 30.1 along b and 36.3 along c, with a harmonic mean of 28.2."]}, "run_times": {"this_property": ["r²SCAN single point with band energies, 24 runs (32 atoms, 210 k-points, spin-polarised): from 47 s (bands at 40 k-points) to 4.6 min (bands at 320 k-points) on 16 vCPUs, summing to 62 min.", "BoltzTraP2, band interpolation and Boltzmann transport, 5 runs (32 atoms): from 3 s (24 bands, 40 irreducible k-points) to 16 s (28 bands, 1,428 irreducible k-points) on 4 vCPUs (AMD EPYC), summing to 30 s.", "BoltzTraP2, band interpolation and Boltzmann transport (32 atoms, 28 bands, 3,874 irreducible k-points): 86 s on 32 vCPUs (AMD EPYC).", "Together these used 17 vCPU-hours."]}}